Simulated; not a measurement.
{"formula": "CaLaAuGe", "space_group": "F-43m", "property": "plasma frequency and Fermi velocity", "method": {"name": "r²SCAN", "program": "The DFT code and BoltzTraP2 26.3.1", "known_error": "In our tests on 28 metals, its plasma frequencies missed the measured ones by 13% in the median and were mostly too high, most of all in the magnets Fe and FeSn, at 1.7 and 2.6 times the measured."}, "notes": ["BoltzTraP2 interpolated the bands from 1140 irreducible k-points. The sums over the Fermi surface are at 300 K, without spin–orbit coupling. The plasma frequency is Drude's, unscreened. All electrons are taken to have one mean free path λ, which isn't calculated. Correlations that make electrons heavier are left out."], "caution": "Some of these results are doubtful; see the notes after them.", "values": {"plasma_frequency_eV": 1.39, "rms_fermi_velocity_1e5_m_per_s": 4.5, "resistivity_times_mean_free_path_1e-16_ohm_m2": 129}, "structure": {"cell": {"a": 7.409}, "sites": [["Ca", "4a", 0, 0, 0], ["La", "4b", 0.5, 0.5, 0.5], ["Au", "4c", 0.25, 0.25, 0.25], ["Ge", "4d", 0.75, 0.75, 0.75]], "relaxed_in": "r²SCAN", "starting_structure": "a calculated one from the Alexandria database"}, "ground_state": {"method": "r²SCAN", "program": "dft", "energy_above_hull_meV_per_atom": 54, "magnetic_order": "none"}, "notes_on_the_results": {"notes": ["On their own k-mesh, these sums have 0.093 states per eV and atom at the Fermi level.", "In this method it has few carriers, whose number rests on a slight overlap of the bands, so these figures are only rough.", "The remaining notes are on the crystal's structure and ground state.", "The ground state's bands, in r²SCAN, touch or overlap only slightly, and that functional can close a real gap."]}, "run_times": {"this_property": ["r²SCAN single point with band energies, 8 runs (4 atoms, 432 k-points): from 8 s (bands at 35 k-points) to 30 s (bands at 320 k-points) on 4 vCPUs (AMD EPYC), summing to 2.9 min.", "r²SCAN single point with band energies (4 atoms, 432 k-points, bands at 1,140 k-points): 16 s on 16 vCPUs (AMD EPYC).", "BoltzTraP2, band interpolation and Boltzmann transport, 5 runs (4 atoms, 3 bands): from 7 s (35 irreducible k-points) to 18 s (1,140 irreducible k-points) on 4 vCPUs (AMD EPYC), summing to 52 s.", "Together these used 19 vCPU-minutes."]}}